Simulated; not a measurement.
{"formula": "KOs(PO4)2", "space_group": "R-3", "property": "refractive index and optical absorption", "method": {"name": "r²SCAN by independent particles, moved to HSE06's gap, without excitons, local fields, phonons or spin–orbit coupling", "program": "dft", "known_error": "We have no test on magnets, and in our tests on 54 other crystals with direct gaps over 1.2 eV, it missed the refractive index measured below the gap by 3% on average."}, "notes": ["Spin–orbit coupling, which is left out, may change the gap and this spectrum.", "The onsets share the error of HSE06's gap. In our one test on a magnet of a 4d or 5d metal HSE06's gap was about 2 eV wider than the measured one, and in 44 magnetic insulators of 3d metals it missed by 0.7 eV on average.", "The remaining notes are on the crystal's structure and ground state.", "With spin–orbit coupling a gap in r²SCAN is usually too narrow, so it needn't be nearer the real one than the gap without.", "The magnetic orders were compared without spin–orbit coupling, which is strong on Os, and can change which is lowest.", "r²SCAN can choose the wrong magnetic order, or give one to a crystal that really has none."], "caution": "Some of these results are doubtful; see the notes after them.", "structure": {"cell": {"a": 4.792, "c": 25.224}, "sites": [["K", "3a", 0, 0, 0], ["Os", "3b", 0, 0, 0.5], ["P", "6c", 0, 0, 0.235], ["O", "6c", 0, 0, 0.2937], ["O", "18f", 0.016, 0.3819, 0.8786]], "relaxed_in": "r²SCAN", "starting_structure": "a calculated one, made by putting other elements into a structure from the Materials Project or the Crystallography Open Database and relaxing it with the learned potential PET-OMat"}, "values": {"refractive_index_at_long_wavelengths": 1.89, "electronic_permittivity": 3.58, "refractive_index_at_589_nm": 2.02, "refractive_index_at_589_nm_by_polarisation": {"across c": 2.04, "along c": 1.97}, "birefringence_at_long_wavelengths": 0.035, "birefringence_at_589_nm": 0.116, "abbe_number": null, "onset_of_direct_absorption_at_1_per_μm_eV": 2.4, "onset_above_band_gap_eV": 0.06, "onset_of_direct_absorption_at_10_per_μm_eV": 2.95, "direct_absorption_at_589_nm_per_μm": 0, "efficiency_of_an_ideal_solar_cell_0.5_μm_thick_by_direct_absorption_percent": 13.2}, "ground_state": {"method": "r²SCAN", "program": "dft", "energy_above_hull_meV_per_atom": 9, "magnetic_order": "antiferromagnetic"}, "notes_on_the_results": {"notes": ["Every transition is moved up by 1.24 eV, which makes the least direct gap 2.40 eV, as in HSE06. The band gap in HSE06 is 2.34 eV, and without phonons nothing is absorbed between the two.", "The transition across r²SCAN's least direct gap is weak: its Kane energy 2|p|²/m is 0.02 eV, as a mean over polarisations (0.04 across c and 0.00 along c). No transition at that point up to 3.0 eV higher has a mean Kane energy of 1 eV.", "Some polarisation reaches 1 per μm at 2.40 eV, and at 3.03 eV all of them do, a spread of 0.63 eV. By axis, it is first reached at 2.40 eV across c and 2.86 eV along c.", "Up to 9 eV, the mean ε₂, smoothed by 0.1 eV, has 7 peaks, of which the lowest in energy and the most prominent are 1.5 at 3.0 eV, 4.3 at 4.2 eV, 2.0 at 6.7 eV and 2.8 at 8.5 eV.", "The mean index rises by 0.2021 from 656 to 486 nm, for an Abbe number of 5.0, which doesn't count, since the crystal absorbs at or near those wavelengths.", "Sunlight (AM1.5G) offers 8.3 mA/cm² above the band gap of 2.34 eV, of which a film 500 nm thick on a mirror, with no reflection at its front, absorbs 7.1 by direct transitions. With only the radiative loss of a perfect absorber with that gap, a film's efficiency would be 13.2%. That is as uncertain as the absorption near the edge.", "The shift exceeds the gap that it corrects, so the strength of the absorption near the edge is uncertain. Where that absorption is strong, the index is uncertain too, even at long wavelengths. In a magnet one shift for all transitions is crude, and those within an ion's own shell, which colour many such crystals, are missing. Its magnetic order, with its orbitals, has less symmetry than the given structure, and so adds to any difference between polarisations. Domains, or warmth, would average that part out. If p, d or f levels of Os form a band edge, spin–orbit coupling mixes them, which can brighten a weak or forbidden transition, though not one that parity forbids, and can shrink the spread between polarisations.", "The order of its spins splits polarisations that the given structure makes alike, so the spread of the onsets is unsure, and the birefringence may owe something to that order.", "The remaining notes are on the crystal's structure and ground state.", "A non-collinear magnetic order, of which none was calculated, is likely to be lower.", "Without a U, the gap in r²SCAN of a compound with moments on an open d shell can be several times too narrow."]}, "run_times": {"this_property": ["HSE06 single point with band energies (24 atoms, 30 k-points, bands at 8 k-points, spin-polarised): 77 s on 16 vCPUs (Intel Xeon).", "r²SCAN single point with independent-particle optics (24 atoms, 128 k-points, 165 bands, k·p interpolation between the k-points, spin-polarised): 1.7 min on 16 vCPUs (Intel Xeon).", "r²SCAN single point with independent-particle optics (24 atoms, 128 k-points, 1 k-point for the optics, 41 empty bands, spin-polarised): 62 s on 16 vCPUs (Intel Xeon).", "Together these used 65 vCPU-minutes."]}}